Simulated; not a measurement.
{"series": "The ions of CoCpL (L neutral), in the gas", "what_changes": "the ligand L", "about": "These values are gathered from the members' own records, and the series may have further members that aren't given here. A pair of members is compared in the methods that have both. The methods disagree on it if two put it in opposite orders, each by more than any stated margin, and it's otherwise too close to tell if one is within that margin. Signs are counted likewise. A percentage is null where the mean size is within the margin. Agreement between methods doesn't show that they're right.", "quantities": [{"quantity": "the vertical ionisation energy, in eV", "methods_and_checks": ["Single points in PySCF, in a triple-zeta basis with diffuse functions (quadruple zeta for CCSD(T)), on ωB97X-D3(BJ) structures, with a shared spin–orbit shift and, unless the value is vertical, zero-point energy. A member may never have been made. The check that follows covers only the members that are marked as within it. On 24 measured vertical ionisation energies of transition metals' compounds (d⁰ and d¹⁰ halides and oxides, metallocenes and two carbonyls), ωB97M-V is off by a mean of 0.22 eV (2.3%), which passes the limit of 5% that was set beforehand, as do its trends."], "members": [{"member": "CoCp(chd) (L = chd, 1,3-cyclohexadiene)", "note": "The double hybrid lies 1.36 eV outside the other functionals' range for this value. Either side may be wrong, as where one determinant describes a species badly. In the reference determinant of B2GP-PLYP-D3(BJ), CoCp(chd)⁺ at the neutral's structure is a mixture of spins (⟨S²⟩ is 1.52, against 0.75 for a pure doublet), which makes B2GP-PLYP-D3(BJ) less sure.", "ωB97M-V": 6.67, "PBE0-D3(BJ)": 6.54, "r²SCAN-D4": 6.67, "B2GP-PLYP-D3(BJ)": 8.03}, {"member": "CoCp(C4H6) (L = C4H6, butadiene)", "note": "The double hybrid lies 1.28 eV outside the other functionals' range for this value. Either side may be wrong, as where one determinant describes a species badly. In the reference determinant of B2GP-PLYP-D3(BJ), CoCp(C4H6)⁺ at the neutral's structure is a mixture of spins (⟨S²⟩ is 1.48, against 0.75 for a pure doublet), which makes B2GP-PLYP-D3(BJ) less sure.", "ωB97M-V": 6.81, "PBE0-D3(BJ)": 6.69, "r²SCAN-D4": 6.79, "B2GP-PLYP-D3(BJ)": 8.09}, {"member": "CoCp(C2H4) (L = C2H4, ethylene)", "note": "In the reference determinant of CCSD(T), CoCp(C2H4) is a mixture of spins (⟨S²⟩ is 2.24, against 2.00 for a pure triplet), which makes CCSD(T) and B2GP-PLYP-D3(BJ) less sure. ", "ωB97M-V": 7.35, "PBE0-D3(BJ)": 7.28, "r²SCAN-D4": 7.35, "B2GP-PLYP-D3(BJ)": 7.29, "CCSD(T)": 7.41}, {"member": "CoCp(vtms) (L = vtms, vinyltrimethylsilane)", "note": "In the reference determinant of B2GP-PLYP-D3(BJ), CoCp(vtms) is a mixture of spins (⟨S²⟩ is 2.50, against 2.00 for a pure triplet), which makes B2GP-PLYP-D3(BJ) less sure. ", "ωB97M-V": 7.16, "PBE0-D3(BJ)": 7.06, "r²SCAN-D4": 7.09, "B2GP-PLYP-D3(BJ)": 7.07}, {"member": "CoCp(C2Me2) (L = C2Me2, 2-butyne)", "note": "The methods disagree on the spin of CoCp(C2Me2): the singlet is lower in r²SCAN-D4 and B2GP-PLYP-D3(BJ), by up to 0.30 eV. The relaxed CoCp(C2Me2) is taken as the triplet in every method. In ωB97M-V, CoCp(C2Me2)⁺ at the neutral's structure is a mixture of spins (⟨S²⟩ is 1.08, against 0.75 for a pure doublet), and no energy is corrected for that. Its own record has more doubts.", "ωB97M-V": 7.24, "PBE0-D3(BJ)": 7.14, "r²SCAN-D4": 6.89, "B2GP-PLYP-D3(BJ)": 7.09}, {"member": "CoCp(CO) (L = CO, carbonyl)", "note": "It's within the check.", "ωB97M-V": 7.47, "PBE0-D3(BJ)": 7.44, "r²SCAN-D4": 7.57, "B2GP-PLYP-D3(BJ)": 7.96, "CCSD(T)": 7.59}, {"member": "CoCp(N2) (L = N2, dinitrogen)", "note": "It's within the check.", "ωB97M-V": 6.95, "PBE0-D3(BJ)": 6.97, "r²SCAN-D4": 7.21, "B2GP-PLYP-D3(BJ)": 7.49, "CCSD(T)": 7.07}, {"member": "CoCp(CNMe) (L = CNMe, methyl isocyanide)", "note": "It's within the check.", "ωB97M-V": 6.19, "PBE0-D3(BJ)": 6.17, "r²SCAN-D4": 6.39, "B2GP-PLYP-D3(BJ)": 6.71}, {"member": "CoCp(PF3) (L = PF3, trifluorophosphine)", "ωB97M-V": 7.6, "PBE0-D3(BJ)": 7.51, "r²SCAN-D4": 7.59, "B2GP-PLYP-D3(BJ)": 8.14}, {"member": "CoCp(PH3) (L = PH3, phosphine)", "ωB97M-V": 6.51, "PBE0-D3(BJ)": 6.43, "r²SCAN-D4": 6.61, "B2GP-PLYP-D3(BJ)": 6.98, "CCSD(T)": 6.63}, {"member": "CoCp(PMe3) (L = PMe3, trimethylphosphine)", "ωB97M-V": 5.99, "PBE0-D3(BJ)": 5.88, "r²SCAN-D4": 6.09, "B2GP-PLYP-D3(BJ)": 6.44}, {"member": "CoCp(NH3) (L = NH3, ammine)", "ωB97M-V": 5.74, "PBE0-D3(BJ)": 5.65, "r²SCAN-D4": 5.82, "B2GP-PLYP-D3(BJ)": 6.14, "CCSD(T)": 5.86}, {"member": "CoCp(NMe3) (L = NMe3, trimethylamine)", "ωB97M-V": 5.57, "PBE0-D3(BJ)": 5.48, "r²SCAN-D4": 5.68, "B2GP-PLYP-D3(BJ)": 5.94}, {"member": "CoCp(py) (L = py, pyridine)", "ωB97M-V": 5.43, "PBE0-D3(BJ)": 5.42, "r²SCAN-D4": 5.72, "B2GP-PLYP-D3(BJ)": 5.85}, {"member": "CoCp(NCMe) (L = NCMe, acetonitrile)", "note": "CoCp(NCMe) has 1 further Co–C contact at a bonding distance (1.94 Å). The methods disagree on the spin of CoCp(NCMe): the singlet is lower in B2GP-PLYP-D3(BJ), by up to 0.28 eV. The relaxed CoCp(NCMe) is taken as the triplet in every method. In the reference determinant of B2GP-PLYP-D3(BJ), CoCp(NCMe) is a mixture of spins (⟨S²⟩ is 2.48, against 2.00 for a pure triplet), which makes B2GP-PLYP-D3(BJ) less sure. Its own record has more doubts.", "ωB97M-V": 6.97, "PBE0-D3(BJ)": 6.89, "r²SCAN-D4": 6.94, "B2GP-PLYP-D3(BJ)": 6.81}, {"member": "CoCp(OH2) (L = OH2, aqua)", "ωB97M-V": 5.99, "PBE0-D3(BJ)": 5.92, "r²SCAN-D4": 6.06, "B2GP-PLYP-D3(BJ)": 6.37, "CCSD(T)": 6.13}, {"member": "CoCp(thf) (L = thf, tetrahydrofuran)", "ωB97M-V": 5.56, "PBE0-D3(BJ)": 5.48, "r²SCAN-D4": 5.66, "B2GP-PLYP-D3(BJ)": 5.93}, {"member": "CoCp(SMe2) (L = SMe2, dimethyl sulfide)", "ωB97M-V": 5.93, "PBE0-D3(BJ)": 5.84, "r²SCAN-D4": 6.04, "B2GP-PLYP-D3(BJ)": 6.33}], "agreement": {"margin": 0.05, "all methods": {"on_each_member's_sign": {"agree": 18, "disagree": 0}, "on_each_pair's_order": {"agree": 126, "disagree": 18, "too_close_to_tell": 9}}, "PBE0-D3(BJ) against ωB97M-V": {"on_each_member's_sign": {"agree": 18, "disagree": 0}, "on_each_pair's_order": {"agree": 149, "disagree": 0, "too_close_to_tell": 4}, "mean_difference": -0.0744, "mean_absolute_difference_as_percent_of_the_mean_size": 1.2, "mean_absolute_difference_in_changes_between_members_as_percent_of_their_mean_size": 5.1}, "r²SCAN-D4 against ωB97M-V": {"on_each_member's_sign": {"agree": 18, "disagree": 0}, "on_each_pair's_order": {"agree": 141, "disagree": 4, "too_close_to_tell": 8}, "mean_difference": 0.0578, "mean_absolute_difference_as_percent_of_the_mean_size": 1.7, "mean_absolute_difference_in_changes_between_members_as_percent_of_their_mean_size": 17.4}, "B2GP-PLYP-D3(BJ) against ωB97M-V": {"on_each_member's_sign": {"agree": 18, "disagree": 0}, "on_each_pair's_order": {"agree": 131, "disagree": 16, "too_close_to_tell": 6}, "mean_difference": 0.418, "mean_absolute_difference_as_percent_of_the_mean_size": 7.2, "mean_absolute_difference_in_changes_between_members_as_percent_of_their_mean_size": 49.9}, "CCSD(T) against ωB97M-V": {"on_each_member's_sign": {"agree": 6, "disagree": 0}, "on_each_pair's_order": {"agree": 15, "disagree": 0}, "mean_difference": 0.113, "mean_absolute_difference_as_percent_of_the_mean_size": 1.7, "mean_absolute_difference_in_changes_between_members_as_percent_of_their_mean_size": 3.0}}}, {"quantity": "the adiabatic ionisation energy, in eV", "methods_and_checks": ["Single points in PySCF, in a triple-zeta basis with diffuse functions (quadruple zeta for CCSD(T)), on ωB97X-D3(BJ) structures, with a shared spin–orbit shift and, unless the value is vertical, zero-point energy. A member may never have been made. Each ion has the lowest form that any start reached. Other isomers weren't searched for, and may lie lower. The check that follows covers only the members that are marked as within it. On 23 measured adiabatic ionisation energies of transition metals' compounds (small oxides, carbonyls, Cp compounds and three monofluorides), ωB97M-V is off by a mean of 0.22 eV (2.9%), which passes the limit of 5% that was set beforehand, as do its trends."], "members": [{"member": "CoCp(chd) (L = chd, 1,3-cyclohexadiene)", "note": "The double hybrid lies 1.00 eV outside the other functionals' range for this value. Either side may be wrong, as where one determinant describes a species badly. In the reference determinant of B2GP-PLYP-D3(BJ), CoCp(chd)⁺ is a mixture of spins (⟨S²⟩ is 1.04, against 0.75 for a pure doublet), which makes B2GP-PLYP-D3(BJ) less sure.", "ωB97M-V": 6.23, "PBE0-D3(BJ)": 6.19, "r²SCAN-D4": 6.31, "B2GP-PLYP-D3(BJ)": 7.3}, {"member": "CoCp(C4H6) (L = C4H6, butadiene)", "note": "The double hybrid lies 1.24 eV outside the other functionals' range for this value. Either side may be wrong, as where one determinant describes a species badly. In the reference determinant of B2GP-PLYP-D3(BJ), CoCp(C4H6)⁺ is a mixture of spins (⟨S²⟩ is 1.48, against 0.75 for a pure doublet), which makes B2GP-PLYP-D3(BJ) less sure.", "ωB97M-V": 6.4, "PBE0-D3(BJ)": 6.35, "r²SCAN-D4": 6.47, "B2GP-PLYP-D3(BJ)": 7.7}, {"member": "CoCp(C2H4) (L = C2H4, ethylene)", "note": "In the reference determinant of CCSD(T), CoCp(C2H4) is a mixture of spins (⟨S²⟩ is 2.24, against 2.00 for a pure triplet), which makes CCSD(T) and B2GP-PLYP-D3(BJ) less sure. ", "ωB97M-V": 6.72, "PBE0-D3(BJ)": 6.73, "r²SCAN-D4": 6.91, "B2GP-PLYP-D3(BJ)": 6.66, "CCSD(T)": 6.82}, {"member": "CoCp(vtms) (L = vtms, vinyltrimethylsilane)", "note": "The methods disagree on the spin of CoCp(vtms)⁺: the doublet is lower in r²SCAN-D4 and B2GP-PLYP-D3(BJ), by up to 0.42 eV. The relaxed CoCp(vtms)⁺ is taken as the quartet in every method. In the reference determinant of B2GP-PLYP-D3(BJ), CoCp(vtms) is a mixture of spins (⟨S²⟩ is 2.50, against 2.00 for a pure triplet), which makes B2GP-PLYP-D3(BJ) less sure. Its own record has more doubts.", "ωB97M-V": 6.46, "PBE0-D3(BJ)": 6.46, "r²SCAN-D4": 6.66, "B2GP-PLYP-D3(BJ)": 6.39}, {"member": "CoCp(C2Me2) (L = C2Me2, 2-butyne)", "note": "The methods disagree on the spin of CoCp(C2Me2): the singlet is lower in r²SCAN-D4 and B2GP-PLYP-D3(BJ), by up to 0.30 eV. The relaxed CoCp(C2Me2) is taken as the triplet in every method. In the reference determinant of B2GP-PLYP-D3(BJ), CoCp(C2Me2) is a mixture of spins (⟨S²⟩ is 2.43, against 2.00 for a pure triplet), which makes B2GP-PLYP-D3(BJ) less sure. Its own record has more doubts.", "ωB97M-V": 6.52, "PBE0-D3(BJ)": 6.52, "r²SCAN-D4": 6.75, "B2GP-PLYP-D3(BJ)": 6.49}, {"member": "CoCp(CO) (L = CO, carbonyl)", "note": "It's within the check. The methods disagree on the spin of CoCp(CO)⁺: the doublet is lower in r²SCAN-D4, by up to 0.11 eV. The relaxed CoCp(CO)⁺ is taken as the quartet in every method.", "ωB97M-V": 7.19, "PBE0-D3(BJ)": 7.27, "r²SCAN-D4": 7.57, "B2GP-PLYP-D3(BJ)": 7.75, "CCSD(T)": 7.42}, {"member": "CoCp(N2) (L = N2, dinitrogen)", "ωB97M-V": 6.77, "PBE0-D3(BJ)": 6.87, "r²SCAN-D4": 7.2, "B2GP-PLYP-D3(BJ)": 7.35, "CCSD(T)": 6.96}, {"member": "CoCp(CNMe) (L = CNMe, methyl isocyanide)", "ωB97M-V": 6.03, "PBE0-D3(BJ)": 6.08, "r²SCAN-D4": 6.39, "B2GP-PLYP-D3(BJ)": 6.59}, {"member": "CoCp(PF3) (L = PF3, trifluorophosphine)", "note": "The methods disagree on the spin of CoCp(PF3)⁺: the doublet is lower in r²SCAN-D4, by up to 0.04 eV. The relaxed CoCp(PF3)⁺ is taken as the quartet in every method.", "ωB97M-V": 7.2, "PBE0-D3(BJ)": 7.15, "r²SCAN-D4": 7.4, "B2GP-PLYP-D3(BJ)": 7.75}, {"member": "CoCp(PH3) (L = PH3, phosphine)", "ωB97M-V": 6.31, "PBE0-D3(BJ)": 6.26, "r²SCAN-D4": 6.5, "B2GP-PLYP-D3(BJ)": 6.78, "CCSD(T)": 6.46}, {"member": "CoCp(PMe3) (L = PMe3, trimethylphosphine)", "ωB97M-V": 5.8, "PBE0-D3(BJ)": 5.71, "r²SCAN-D4": 5.95, "B2GP-PLYP-D3(BJ)": 6.26}, {"member": "CoCp(NH3) (L = NH3, ammine)", "ωB97M-V": 5.77, "PBE0-D3(BJ)": 5.66, "r²SCAN-D4": 5.83, "B2GP-PLYP-D3(BJ)": 6.15, "CCSD(T)": 5.91}, {"member": "CoCp(NMe3) (L = NMe3, trimethylamine)", "ωB97M-V": 5.55, "PBE0-D3(BJ)": 5.45, "r²SCAN-D4": 5.63, "B2GP-PLYP-D3(BJ)": 5.91}, {"member": "CoCp(py) (L = py, pyridine)", "ωB97M-V": 5.44, "PBE0-D3(BJ)": 5.43, "r²SCAN-D4": 5.73, "B2GP-PLYP-D3(BJ)": 5.86}, {"member": "CoCp(NCMe) (L = NCMe, acetonitrile)", "note": "CoCp(NCMe) has 1 further Co–C contact at a bonding distance (1.94 Å). CoCp(NCMe)⁺ has 1 stretched or broken Co–C bond (3.11 Å). So this value isn't comparable with an intact ion's. The methods disagree on the spin of CoCp(NCMe): the singlet is lower in B2GP-PLYP-D3(BJ), by up to 0.28 eV. The relaxed CoCp(NCMe) is taken as the triplet in every method. In the reference determinant of B2GP-PLYP-D3(BJ), CoCp(NCMe) is a mixture of spins (⟨S²⟩ is 2.48, against 2.00 for a pure triplet), which makes B2GP-PLYP-D3(BJ) less sure. Its own record has more doubts.", "ωB97M-V": 5.72, "PBE0-D3(BJ)": 5.77, "r²SCAN-D4": 6.13, "B2GP-PLYP-D3(BJ)": 5.53}, {"member": "CoCp(OH2) (L = OH2, aqua)", "ωB97M-V": 5.86, "PBE0-D3(BJ)": 5.78, "r²SCAN-D4": 5.93, "B2GP-PLYP-D3(BJ)": 6.22, "CCSD(T)": 6.0}, {"member": "CoCp(thf) (L = thf, tetrahydrofuran)", "ωB97M-V": 5.49, "PBE0-D3(BJ)": 5.4, "r²SCAN-D4": 5.55, "B2GP-PLYP-D3(BJ)": 5.83}, {"member": "CoCp(SMe2) (L = SMe2, dimethyl sulfide)", "ωB97M-V": 5.86, "PBE0-D3(BJ)": 5.78, "r²SCAN-D4": 5.99, "B2GP-PLYP-D3(BJ)": 6.27}], "agreement": {"margin": 0.05, "all methods": {"on_each_member's_sign": {"agree": 18, "disagree": 0}, "on_each_pair's_order": {"agree": 119, "disagree": 22, "too_close_to_tell": 12}}, "PBE0-D3(BJ) against ωB97M-V": {"on_each_member's_sign": {"agree": 18, "disagree": 0}, "on_each_pair's_order": {"agree": 142, "disagree": 1, "too_close_to_tell": 10}, "mean_difference": -0.0256, "mean_absolute_difference_as_percent_of_the_mean_size": 0.9, "mean_absolute_difference_in_changes_between_members_as_percent_of_their_mean_size": 11.6}, "r²SCAN-D4 against ωB97M-V": {"on_each_member's_sign": {"agree": 18, "disagree": 0}, "on_each_pair's_order": {"agree": 139, "disagree": 5, "too_close_to_tell": 9}, "mean_difference": 0.199, "mean_absolute_difference_as_percent_of_the_mean_size": 3.2, "mean_absolute_difference_in_changes_between_members_as_percent_of_their_mean_size": 22.7}, "B2GP-PLYP-D3(BJ) against ωB97M-V": {"on_each_member's_sign": {"agree": 18, "disagree": 0}, "on_each_pair's_order": {"agree": 125, "disagree": 16, "too_close_to_tell": 12}, "mean_difference": 0.415, "mean_absolute_difference_as_percent_of_the_mean_size": 7.3, "mean_absolute_difference_in_changes_between_members_as_percent_of_their_mean_size": 62.7}, "CCSD(T) against ωB97M-V": {"on_each_member's_sign": {"agree": 6, "disagree": 0}, "on_each_pair's_order": {"agree": 14, "disagree": 0, "too_close_to_tell": 1}, "mean_difference": 0.158, "mean_absolute_difference_as_percent_of_the_mean_size": 2.5, "mean_absolute_difference_in_changes_between_members_as_percent_of_their_mean_size": 7.9}}}, {"quantity": "the adiabatic electron affinity, in eV", "methods_and_checks": ["Single points in PySCF, in a triple-zeta basis with diffuse functions (quadruple zeta for CCSD(T)), on ωB97X-D3(BJ) structures, with a shared spin–orbit shift and, unless the value is vertical, zero-point energy. A member may never have been made. Each ion has the lowest form that any start reached. Other isomers weren't searched for, and may lie lower. The check that follows covers only the members that are marked as within it. On 36 measured adiabatic electron affinities of transition metals' compounds (mostly oxides and carbonyls, with only two halides), ωB97M-V is off by a mean of 0.20 eV (9.8%), which passes the limit of 12% that was set beforehand, as do its trends."], "members": [{"member": "CoCp(chd) (L = chd, 1,3-cyclohexadiene)", "note": "The double hybrid lies 0.94 eV outside the other functionals' range for this value. Either side may be wrong, as where one determinant describes a species badly. In ωB97M-V, CoCp(chd)⁻ is a mixture of spins (⟨S²⟩ is 0.90, against 0.75 for a pure doublet), and no energy is corrected for that.", "ωB97M-V": 0.11, "PBE0-D3(BJ)": 0.07, "r²SCAN-D4": -0.09, "B2GP-PLYP-D3(BJ)": -1.02}, {"member": "CoCp(C4H6) (L = C4H6, butadiene)", "note": "CoCp(C4H6)⁻ has 2 stretched or broken Co–C bonds (2.85, 3.94 Å). So this value isn't comparable with an intact ion's. The double hybrid lies 0.84 eV outside the other functionals' range for this value. Either side may be wrong, as where one determinant describes a species badly. The quartet of CoCp(C4H6)⁻ lies too close to its doublet to be sure of its spin. Its own record has more doubts.", "ωB97M-V": 0.29, "PBE0-D3(BJ)": 0.27, "r²SCAN-D4": 0.06, "B2GP-PLYP-D3(BJ)": -0.78}, {"member": "CoCp(C2H4) (L = C2H4, ethylene)", "note": "ωB97M-V is 0.45 eV from CCSD(T) for this value, so the main value is unsure. In the reference determinant of CCSD(T), CoCp(C2H4) is a mixture of spins (⟨S²⟩ is 2.24, against 2.00 for a pure triplet), which makes CCSD(T) and B2GP-PLYP-D3(BJ) less sure. Its own record has more doubts.", "ωB97M-V": 0.5, "PBE0-D3(BJ)": 0.46, "r²SCAN-D4": 0.73, "B2GP-PLYP-D3(BJ)": 1.02, "CCSD(T)": 0.95}, {"member": "CoCp(vtms) (L = vtms, vinyltrimethylsilane)", "note": "In the reference determinant of B2GP-PLYP-D3(BJ), CoCp(vtms) is a mixture of spins (⟨S²⟩ is 2.50, against 2.00 for a pure triplet), which makes B2GP-PLYP-D3(BJ) less sure. Its own record has more doubts.", "ωB97M-V": 0.82, "PBE0-D3(BJ)": 0.77, "r²SCAN-D4": 1.07, "B2GP-PLYP-D3(BJ)": 1.36}, {"member": "CoCp(C2Me2) (L = C2Me2, 2-butyne)", "note": "The methods disagree on the spin of CoCp(C2Me2): the singlet is lower in r²SCAN-D4 and B2GP-PLYP-D3(BJ), by up to 0.30 eV. The relaxed CoCp(C2Me2) is taken as the triplet in every method. In the reference determinant of B2GP-PLYP-D3(BJ), CoCp(C2Me2) is a mixture of spins (⟨S²⟩ is 2.43, against 2.00 for a pure triplet), which makes B2GP-PLYP-D3(BJ) less sure. Its own record has more doubts.", "ωB97M-V": 0.62, "r²SCAN-D4": 0.88, "B2GP-PLYP-D3(BJ)": 1.29}, {"member": "CoCp(CO) (L = CO, carbonyl)", "note": "In ωB97M-V, CoCp(CO)⁻ is a mixture of spins (⟨S²⟩ is 0.94, against 0.75 for a pure doublet), and no energy is corrected for that.", "ωB97M-V": 0.83, "PBE0-D3(BJ)": 0.81, "r²SCAN-D4": 1.07, "B2GP-PLYP-D3(BJ)": 0.35, "CCSD(T)": 1.08}, {"member": "CoCp(N2) (L = N2, dinitrogen)", "note": "In ωB97M-V, CoCp(N2)⁻ is a mixture of spins (⟨S²⟩ is 1.23, against 0.75 for a pure doublet), and no energy is corrected for that.", "ωB97M-V": 0.37, "PBE0-D3(BJ)": 0.47, "r²SCAN-D4": 0.84, "B2GP-PLYP-D3(BJ)": 0.07, "CCSD(T)": 0.63}, {"member": "CoCp(CNMe) (L = CNMe, methyl isocyanide)", "note": "In ωB97M-V, CoCp(CNMe)⁻ is a mixture of spins (⟨S²⟩ is 1.29, against 0.75 for a pure doublet), and no energy is corrected for that.", "ωB97M-V": 0.45, "PBE0-D3(BJ)": 0.46, "r²SCAN-D4": 0.71, "B2GP-PLYP-D3(BJ)": 0.28}, {"member": "CoCp(PF3) (L = PF3, trifluorophosphine)", "note": "In the reference determinant of B2GP-PLYP-D3(BJ), CoCp(PF3)⁻ is a mixture of spins (⟨S²⟩ is 1.66, against 0.75 for a pure doublet), which makes B2GP-PLYP-D3(BJ) less sure.", "ωB97M-V": 1.12, "PBE0-D3(BJ)": 1.03, "r²SCAN-D4": 1.25, "B2GP-PLYP-D3(BJ)": 0.69}, {"member": "CoCp(PH3) (L = PH3, phosphine)", "note": "In the reference determinant of CCSD(T), CoCp(PH3)⁻ is a mixture of spins (⟨S²⟩ is 1.72, against 0.75 for a pure doublet), which makes CCSD(T) and B2GP-PLYP-D3(BJ) less sure. In B2GP-PLYP-D3(BJ), CoCp(PH3)⁻ slid away from the electronic state that it started in.", "ωB97M-V": 0.01, "PBE0-D3(BJ)": 0.0, "r²SCAN-D4": 0.36, "B2GP-PLYP-D3(BJ)": -0.49, "CCSD(T)": -0.17}, {"member": "CoCp(PMe3) (L = PMe3, trimethylphosphine)", "note": "In ωB97M-V the anion lies above the neutral and a free electron, so it's at best metastable. CoCp(PMe3)⁻ holds its electron so weakly that more diffuse functions might bind it markedly more. In the reference determinant of B2GP-PLYP-D3(BJ), CoCp(PMe3)⁻ is a mixture of spins (⟨S²⟩ is 1.77, against 0.75 for a pure doublet), which makes B2GP-PLYP-D3(BJ) less sure. Its own record has more doubts.", "ωB97M-V": -0.24, "PBE0-D3(BJ)": -0.25, "r²SCAN-D4": 0.15}, {"member": "CoCp(NH3) (L = NH3, ammine)", "note": "CoCp(NH3)⁻ has 1 stretched or broken Co–N bond (5.40 Å). Without the long bond, its pieces are C5H5Co (Hirshfeld charge -0.96) and NH3 (Hirshfeld charge -0.04). So this value isn't comparable with an intact ion's. In ωB97M-V the anion lies above the neutral and a free electron, so it's at best metastable. CoCp(NH3)⁻ keeps 1 imaginary mode, of up to 79i cm⁻¹, which pushing the atoms that way didn't remove.", "ωB97M-V": -0.5, "PBE0-D3(BJ)": -0.41, "r²SCAN-D4": -0.39, "B2GP-PLYP-D3(BJ)": -0.52}, {"member": "CoCp(NMe3) (L = NMe3, trimethylamine)", "note": "CoCp(NMe3)⁻ has 1 stretched or broken Co–N bond (4.87 Å). Without the long bond, its pieces are C5H5Co (Hirshfeld charge -0.92) and C3H9N (Hirshfeld charge -0.08). So this value isn't comparable with an intact ion's. In ωB97M-V the anion lies above the neutral and a free electron, so it's at best metastable.", "ωB97M-V": -0.59, "PBE0-D3(BJ)": -0.45, "r²SCAN-D4": -0.44, "B2GP-PLYP-D3(BJ)": -0.63}, {"member": "CoCp(py) (L = py, pyridine)", "note": "In ωB97M-V, CoCp(py)⁻ is a mixture of spins (⟨S²⟩ is 1.71, against 0.75 for a pure doublet), and no energy is corrected for that.", "ωB97M-V": 0.63, "PBE0-D3(BJ)": 0.63, "r²SCAN-D4": 0.66, "B2GP-PLYP-D3(BJ)": 0.53}, {"member": "CoCp(NCMe) (L = NCMe, acetonitrile)", "note": "CoCp(NCMe) has 1 further Co–C contact at a bonding distance (1.94 Å). CoCp(NCMe)⁻ has 1 stretched or broken Co–N bond (3.08 Å), 1 stretched or broken C–C bond (2.81 Å) and 1 new Co–C contact at a bonding distance (1.96 Å). So this value isn't comparable with an intact ion's. That form came from a start with a ligand already split, which anions with most other ligands didn't have. The methods disagree on the spin of CoCp(NCMe): the singlet is lower in B2GP-PLYP-D3(BJ), by up to 0.28 eV. The relaxed CoCp(NCMe) is taken as the triplet in every method. In the reference determinant of B2GP-PLYP-D3(BJ), CoCp(NCMe) is a mixture of spins (⟨S²⟩ is 2.48, against 2.00 for a pure triplet), which makes B2GP-PLYP-D3(BJ) less sure. Its own record has more doubts.", "ωB97M-V": 1.84, "PBE0-D3(BJ)": 1.56, "r²SCAN-D4": 1.78, "B2GP-PLYP-D3(BJ)": 1.98}, {"member": "CoCp(OH2) (L = OH2, aqua)", "note": "CoCp(OH2)⁻ has 1 stretched or broken O–H bond (2.46 Å) and 1 new Co–H contact at a bonding distance (1.51 Å). So this value isn't comparable with an intact ion's. In the reference determinant of CCSD(T), CoCp(OH2)⁻ is a mixture of spins (⟨S²⟩ is 1.05, against 0.75 for a pure doublet), which makes CCSD(T) and B2GP-PLYP-D3(BJ) less sure. ", "ωB97M-V": 1.36, "PBE0-D3(BJ)": 1.27, "r²SCAN-D4": 1.73, "B2GP-PLYP-D3(BJ)": 0.79, "CCSD(T)": 1.43}, {"member": "CoCp(thf) (L = thf, tetrahydrofuran)", "note": "CoCp(thf)⁻ has 1 stretched or broken Co–O bond (4.81 Å). Without the long bond, its pieces are C5H5Co (Hirshfeld charge -0.87) and C4H8O (Hirshfeld charge -0.13). So this value isn't comparable with an intact ion's. In ωB97M-V the anion lies above the neutral and a free electron, so it's at best metastable.", "ωB97M-V": -0.27, "PBE0-D3(BJ)": -0.14, "r²SCAN-D4": -0.14, "B2GP-PLYP-D3(BJ)": -0.3}, {"member": "CoCp(SMe2) (L = SMe2, dimethyl sulfide)", "note": "CoCp(SMe2)⁻ has 1 stretched or broken C–S bond (3.56 Å) and 1 new Co–C contact at a bonding distance (2.03 Å). So this value isn't comparable with an intact ion's. That form came from a start with a ligand already split, which anions with most other ligands didn't have. The methods disagree on the spin of CoCp(SMe2)⁻: the doublet is lower in r²SCAN-D4, by up to 0.39 eV. The relaxed CoCp(SMe2)⁻ is taken as the quartet in every method.", "ωB97M-V": 1.85, "PBE0-D3(BJ)": 1.74, "r²SCAN-D4": 1.68, "B2GP-PLYP-D3(BJ)": 1.41}]}, {"quantity": "the peak of the total cross section for ionisation by electrons, in Å²", "methods_and_checks": ["The binary-encounter-Bethe (BEB) model, on PySCF's Hartree–Fock orbitals with its threshold moved to DFT's ionisation energy, or on G₀W₀'s levels from ωB97X-D3(BJ). Both have core potentials beyond Ne. On 1 measured peak cross section of a transition metal's compound, BEB on Hartree–Fock's levels is off by 0.30 Å² (2.0%), but that is too few to judge."], "members": [{"member": "CoCp(chd) (L = chd, 1,3-cyclohexadiene)", "BEB on Hartree–Fock's levels": 27.2, "BEB on G₀W₀'s levels": 32.3}, {"member": "CoCp(C4H6) (L = C4H6, butadiene)", "BEB on Hartree–Fock's levels": 23.8, "BEB on G₀W₀'s levels": 26.8}, {"member": "CoCp(C2H4) (L = C2H4, ethylene)", "note": "In the reference determinant of CCSD(T), CoCp(C2H4) is a mixture of spins (⟨S²⟩ is 2.24, against 2.00 for a pure triplet), which makes CCSD(T) and B2GP-PLYP-D3(BJ) less sure. ", "BEB on Hartree–Fock's levels": 19.0, "BEB on G₀W₀'s levels": 21.8}, {"member": "CoCp(vtms) (L = vtms, vinyltrimethylsilane)", "note": "In the reference determinant of B2GP-PLYP-D3(BJ), CoCp(vtms) is a mixture of spins (⟨S²⟩ is 2.50, against 2.00 for a pure triplet), which makes B2GP-PLYP-D3(BJ) less sure. ", "BEB on Hartree–Fock's levels": 29.6, "BEB on G₀W₀'s levels": 34.4}, {"member": "CoCp(C2Me2) (L = C2Me2, 2-butyne)", "note": "The methods disagree on the spin of CoCp(C2Me2): the singlet is lower in r²SCAN-D4 and B2GP-PLYP-D3(BJ), by up to 0.30 eV. The relaxed CoCp(C2Me2) is taken as the triplet in every method. In the reference determinant of B2GP-PLYP-D3(BJ), CoCp(C2Me2) is a mixture of spins (⟨S²⟩ is 2.43, against 2.00 for a pure triplet), which makes B2GP-PLYP-D3(BJ) less sure.", "BEB on Hartree–Fock's levels": 23.1, "BEB on G₀W₀'s levels": 26.8}, {"member": "CoCp(CO) (L = CO, carbonyl)", "note": "Hartree–Fock's electronic state is only partly like DFT's, so the sum on its levels is rougher than usual.", "BEB on Hartree–Fock's levels": 15.9, "BEB on G₀W₀'s levels": 18.8}, {"member": "CoCp(N2) (L = N2, dinitrogen)", "BEB on Hartree–Fock's levels": 16.7, "BEB on G₀W₀'s levels": 19.4}, {"member": "CoCp(CNMe) (L = CNMe, methyl isocyanide)", "BEB on Hartree–Fock's levels": 20.6, "BEB on G₀W₀'s levels": 24.2}, {"member": "CoCp(PF3) (L = PF3, trifluorophosphine)", "BEB on Hartree–Fock's levels": 18.3, "BEB on G₀W₀'s levels": 21.5}, {"member": "CoCp(PH3) (L = PH3, phosphine)", "BEB on Hartree–Fock's levels": 18.7, "BEB on G₀W₀'s levels": 21.9}, {"member": "CoCp(PMe3) (L = PMe3, trimethylphosphine)", "BEB on Hartree–Fock's levels": 26.3, "BEB on G₀W₀'s levels": 31.0}, {"member": "CoCp(NH3) (L = NH3, ammine)", "BEB on Hartree–Fock's levels": 18.4, "BEB on G₀W₀'s levels": 22.0}, {"member": "CoCp(NMe3) (L = NMe3, trimethylamine)", "BEB on Hartree–Fock's levels": 25.2, "BEB on G₀W₀'s levels": 30.0}, {"member": "CoCp(py) (L = py, pyridine)", "BEB on Hartree–Fock's levels": 26.4, "BEB on G₀W₀'s levels": 31.9}, {"member": "CoCp(NCMe) (L = NCMe, acetonitrile)", "note": "CoCp(NCMe) has 1 further Co–C contact at a bonding distance (1.94 Å). The methods disagree on the spin of CoCp(NCMe): the singlet is lower in B2GP-PLYP-D3(BJ), by up to 0.28 eV. The relaxed CoCp(NCMe) is taken as the triplet in every method. In the reference determinant of B2GP-PLYP-D3(BJ), CoCp(NCMe) is a mixture of spins (⟨S²⟩ is 2.48, against 2.00 for a pure triplet), which makes B2GP-PLYP-D3(BJ) less sure. Its own record has more doubts.", "BEB on Hartree–Fock's levels": 19.2, "BEB on G₀W₀'s levels": 22.5}, {"member": "CoCp(OH2) (L = OH2, aqua)", "BEB on Hartree–Fock's levels": 17.5, "BEB on G₀W₀'s levels": 20.9}, {"member": "CoCp(thf) (L = thf, tetrahydrofuran)", "BEB on Hartree–Fock's levels": 26.0, "BEB on G₀W₀'s levels": 31.1}, {"member": "CoCp(SMe2) (L = SMe2, dimethyl sulfide)", "BEB on Hartree–Fock's levels": 23.7, "BEB on G₀W₀'s levels": 27.9}], "agreement": {"BEB on G₀W₀'s levels against BEB on Hartree–Fock's levels": {"on_each_member's_sign": {"agree": 18, "disagree": 0}, "on_each_pair's_order": {"agree": 147, "disagree": 5, "too_close_to_tell": 1}, "mean_difference": 3.87, "mean_absolute_difference_as_percent_of_the_mean_size": 17.6, "mean_absolute_difference_in_changes_between_members_as_percent_of_their_mean_size": 21.5}}}, {"quantity": "the mean static electronic polarisability, in Å³", "methods_and_checks": ["ωB97M-V without its VV10 term, in PySCF, with all electrons in x2c-TZVPPall and diffuse functions. The polarisability is the electronic part alone, from the dipole in small static fields. The check that follows covers only the members that are marked as within it. On 16 measured polarisabilities (of hydrides, halides, three metallocenes and OsO4), ωB97M-V is off by a mean of 0.31 Å³ (3.6%), which passes the limit of 6% that was set beforehand, as do its trends."], "members": [{"member": "CoCp(chd) (L = chd, 1,3-cyclohexadiene)", "ωB97M-V": 21.1}, {"member": "CoCp(C4H6) (L = C4H6, butadiene)", "ωB97M-V": 18.3}, {"member": "CoCp(C2H4) (L = C2H4, ethylene)", "note": "In the reference determinant of CCSD(T), CoCp(C2H4) is a mixture of spins (⟨S²⟩ is 2.24, against 2.00 for a pure triplet), which makes CCSD(T) and B2GP-PLYP-D3(BJ) less sure. ", "ωB97M-V": 16.0}, {"member": "CoCp(vtms) (L = vtms, vinyltrimethylsilane)", "note": "In the reference determinant of B2GP-PLYP-D3(BJ), CoCp(vtms) is a mixture of spins (⟨S²⟩ is 2.50, against 2.00 for a pure triplet), which makes B2GP-PLYP-D3(BJ) less sure. ", "ωB97M-V": 25.0}, {"member": "CoCp(C2Me2) (L = C2Me2, 2-butyne)", "note": "The methods disagree on the spin of CoCp(C2Me2): the singlet is lower in r²SCAN-D4 and B2GP-PLYP-D3(BJ), by up to 0.30 eV. The relaxed CoCp(C2Me2) is taken as the triplet in every method. In the reference determinant of B2GP-PLYP-D3(BJ), CoCp(C2Me2) is a mixture of spins (⟨S²⟩ is 2.43, against 2.00 for a pure triplet), which makes B2GP-PLYP-D3(BJ) less sure.", "ωB97M-V": 19.5}, {"member": "CoCp(CO) (L = CO, carbonyl)", "ωB97M-V": 14.4}, {"member": "CoCp(N2) (L = N2, dinitrogen)", "ωB97M-V": 14.7}, {"member": "CoCp(CNMe) (L = CNMe, methyl isocyanide)", "ωB97M-V": 18.1}, {"member": "CoCp(PF3) (L = PF3, trifluorophosphine)", "ωB97M-V": 15.6}, {"member": "CoCp(PH3) (L = PH3, phosphine)", "ωB97M-V": 16.5}, {"member": "CoCp(PMe3) (L = PMe3, trimethylphosphine)", "ωB97M-V": 22.0}, {"member": "CoCp(NH3) (L = NH3, ammine)", "ωB97M-V": 13.9}, {"member": "CoCp(NMe3) (L = NMe3, trimethylamine)", "ωB97M-V": 18.9}, {"member": "CoCp(py) (L = py, pyridine)", "ωB97M-V": 23.0}, {"member": "CoCp(NCMe) (L = NCMe, acetonitrile)", "note": "CoCp(NCMe) has 1 further Co–C contact at a bonding distance (1.94 Å). The methods disagree on the spin of CoCp(NCMe): the singlet is lower in B2GP-PLYP-D3(BJ), by up to 0.28 eV. The relaxed CoCp(NCMe) is taken as the triplet in every method. In the reference determinant of B2GP-PLYP-D3(BJ), CoCp(NCMe) is a mixture of spins (⟨S²⟩ is 2.48, against 2.00 for a pure triplet), which makes B2GP-PLYP-D3(BJ) less sure. Its own record has more doubts.", "ωB97M-V": 16.7}, {"member": "CoCp(OH2) (L = OH2, aqua)", "ωB97M-V": 13.1}, {"member": "CoCp(thf) (L = thf, tetrahydrofuran)", "ωB97M-V": 19.5}, {"member": "CoCp(SMe2) (L = SMe2, dimethyl sulfide)", "ωB97M-V": 19.4}]}]}